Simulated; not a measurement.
{"conductor": "Rh (fcc)", "space_group": "Fm-3m (225)", "shape": "a free-standing (110) film", "atoms_in_the_bare_cut's_repeat": "Rh5", "cover_on_the_upper_face": "N", "nominal_thickness_nm_at_r²SCAN's_lattice": 0.67, "series": ["The (110) films of Rh (fcc), with N on the upper face", "Covers on the 0.67 nm (110) film of Rh (fcc)"], "about": "The ballistic conductance counts the channels that are open along the current, with the atoms at rest. It's the most that this perfect periodic structure could pass, with ideal contacts, and isn't a resistivity: a real line conducts far less once it's longer than a mean free path, and roughness can scatter its surface's states most.", "method": "Plane-wave PAW DFT in VASP, in r²SCAN, PBEsol and RPBE, at 450 eV, with the datasets N and Rh_pv, about 13 Å of vacuum and no dipole correction. The structure is r²SCAN's, and in PBEsol and RPBE it's scaled evenly to that method's own bulk volume, without being relaxed again. The self-consistent run, which gives the work function, has a Gaussian smearing of 0.06 eV, and k-points that span 60 Å or more. In its fixed potential we took the bands and their slopes at 1836 k-points in r²SCAN, on a mesh that is 3 times as fine near the Fermi level. Our own script then continued each level linearly across its cell of that mesh, found the chemical potential at 300 K, and averaged the number of open channels over the electrons' energies. The bulk's values are calculated likewise, along the same direction. The nominal thickness is that of a layer that holds the conductor's atoms at the bulk's mean volume for an atom. The adsorption energy is over the bare film and half of a molecule of N2, at 0 K and with no zero-point energy, so a negative one binds. 1 fΩ m² is 10⁻¹⁵ Ω m², and one quantum is 77.5 µS.", "structure_found_by": "It's a flat cut through the crystal. It keeps r²SCAN's bulk lattice along its plane, in the shortest repeat. PBEsol relaxed all its atoms, both as cut and from a shaken start with no symmetry. The shaken one ended no lower, to within 4 meV, so r²SCAN then relaxed the other. Longer repeats and other packings weren't searched, so it needn't be the lowest form, and a real film might reconstruct or break up. One N atom in each repeat was then set on the upper face at 6 places in turn, and the whole film was shaken and relaxed in PBEsol. Those ended up to 1.58 eV apart, and r²SCAN relaxed the lowest, in any symmetry that it nearly had and that cost it no energy. It did the same for the next that was over 0.02 eV higher, and this is the lower of the two. Other coverages, other orders and starts beneath the face weren't tried. The cover has one atom in each repeat of the bare film, or 9.8 per nm². It's perfectly ordered, so it changes the bands but scatters nothing. Its atoms lie 2.7 Å apart, in rows that are 3.8 Å apart and run at 0° to [1-10] and 90° to [001]. r²SCAN's relaxation has 0.1 eV of smearing, and k-points that span 40 Å or more. With those it also tried a start with parallel moments and one with mixed signs. The cell is 0.009 eV lower with moments, so it was relaxed again with them, and the other methods start from those. Each method's final run also started from larger moments, whose state is taken, with no further relaxation, if it's over 3 meV lower. Another magnetic order may be lower still. The bare film, with which it's compared, is magnetic.", "tests": "Our sums gave free electrons' exact conductance within 1% in one, two and three dimensions, but they can miscount at a node or a small gap, usually upwards, unless the mesh there is very fine. Several metals' bulk conductances are within about 1% of those that a second code, our DFT code, gave by another method, and CoSi's and CuAl2's within 3%. A finer mesh moved most tested bulks' by at most about 1%. In seven films, of Cu, Ru, Mo, NiAl, MoP, CoSi and NbAs, a cutoff of 600 eV, 5 Å more vacuum, denser k-points or a finer mesh for the bands moved r²SCAN's conductance by at most 1.1%, its excess energy by 0.4% and its work function by 0.03 eV (0.7%). ", "lab_check": "The conductance hasn't been checked against measurements. The work functions missed our check, on 24 clean faces of ten elements, in films of 1.5 nm or more, against Derry, Kern and Worth's recommended values (as arXiv:1902.07811 quotes them). On average r²SCAN's were 0.28 eV (5.9%) off, PBEsol's 0.20 eV (4.2%) and RPBE's 0.41 eV (8.7%), mostly too low, where our mark was 5%. Their changes between faces were 38 to 43% off, against a mark of 35%, though about 89% had the right sign.", "doubts": ["Some of these results are doubtful; see the notes after them."], "results": {"r²SCAN": {"ballistic_conductance_along": {"[1-10]": {"in_quanta_of_2e2_over_h_per_nm_of_width": 11.5, "per_area_of_the_cross_section_per_fOhm_m2": 1.33, "the_bulk's_per_fOhm_m2": 2.31, "over_the_bulk's": 0.574, "over_the_bare_film's": 0.881, "quanta_with_the_chemical_potential_shifted_by_eV": {"-0.2": 12.8, "-0.1": 12.2, "+0.1": 12.2, "+0.2": 11.8}, "percent_in_the_up_spin": 52, "conductivity_over_the_bulk's_if_all_states_had_one_lifetime": 0.357}, "[001]": {"in_quanta_of_2e2_over_h_per_nm_of_width": 9.5, "per_area_of_the_cross_section_per_fOhm_m2": 1.09, "the_bulk's_per_fOhm_m2": 2.38, "over_the_bulk's": 0.46, "over_the_bare_film's": 0.726, "quanta_with_the_chemical_potential_shifted_by_eV": {"-0.2": 9.19, "-0.1": 9.35, "+0.1": 10.0, "+0.2": 8.16}, "percent_in_the_up_spin": 59, "conductivity_over_the_bulk's_if_all_states_had_one_lifetime": 0.205}}, "density_of_states_at_the_chemical_potential_per_eV_and_atom_of_the_conductor": 1.38, "the_bulk's_density_of_states": 1.23, "mean_of_the_two_faces'_work_functions_eV": 4.66, "adsorption_energy_eV_per_atom": -0.05, "moments_in_the_atoms'_spheres_muB": {"least": -0.02, "most": 0.65, "sum": 1.3}}, "PBEsol": {"lengths_scaled_by": 0.9935, "ballistic_conductance_along": {"[1-10]": {"in_quanta_of_2e2_over_h_per_nm_of_width": 11.8, "per_area_of_the_cross_section_per_fOhm_m2": 1.37, "the_bulk's_per_fOhm_m2": 2.33, "over_the_bulk's": 0.59, "over_the_bare_film's": 0.751, "quanta_with_the_chemical_potential_shifted_by_eV": {"-0.2": 13.6, "-0.1": 12.5, "+0.1": 12.1, "+0.2": 11.7}, "conductivity_over_the_bulk's_if_all_states_had_one_lifetime": 0.322}, "[001]": {"in_quanta_of_2e2_over_h_per_nm_of_width": 11.0, "per_area_of_the_cross_section_per_fOhm_m2": 1.27, "the_bulk's_per_fOhm_m2": 2.39, "over_the_bulk's": 0.531, "over_the_bare_film's": 0.815, "quanta_with_the_chemical_potential_shifted_by_eV": {"-0.2": 8.93, "-0.1": 10.3, "+0.1": 11.5, "+0.2": 10.5}, "conductivity_over_the_bulk's_if_all_states_had_one_lifetime": 0.223}}, "density_of_states_at_the_chemical_potential_per_eV_and_atom_of_the_conductor": 1.79, "the_bulk's_density_of_states": 1.24, "mean_of_the_two_faces'_work_functions_eV": 4.74, "adsorption_energy_eV_per_atom": -0.3, "moments_in_the_atoms'_spheres_muB": "none"}, "RPBE": {"lengths_scaled_by": 1.0128, "ballistic_conductance_along": {"[1-10]": {"in_quanta_of_2e2_over_h_per_nm_of_width": 11.4, "per_area_of_the_cross_section_per_fOhm_m2": 1.3, "the_bulk's_per_fOhm_m2": 2.26, "over_the_bulk's": 0.573, "over_the_bare_film's": 0.767, "quanta_with_the_chemical_potential_shifted_by_eV": {"-0.2": 13.3, "-0.1": 12.0, "+0.1": 11.7, "+0.2": 11.5}, "conductivity_over_the_bulk's_if_all_states_had_one_lifetime": 0.316}, "[001]": {"in_quanta_of_2e2_over_h_per_nm_of_width": 10.7, "per_area_of_the_cross_section_per_fOhm_m2": 1.22, "the_bulk's_per_fOhm_m2": 2.33, "over_the_bulk's": 0.522, "over_the_bare_film's": 0.803, "quanta_with_the_chemical_potential_shifted_by_eV": {"-0.2": 8.27, "-0.1": 9.84, "+0.1": 11.2, "+0.2": 9.79}, "conductivity_over_the_bulk's_if_all_states_had_one_lifetime": 0.224}}, "density_of_states_at_the_chemical_potential_per_eV_and_atom_of_the_conductor": 1.9, "the_bulk's_density_of_states": 1.38, "mean_of_the_two_faces'_work_functions_eV": 4.49, "adsorption_energy_eV_per_atom": 0.3, "moments_in_the_atoms'_spheres_muB": "none"}}, "agreement_on_the_conductance_per_area": {"[1-10]": {"range_across_methods_as_percent_of_their_mean": 6, "it_is": "below the bulk's in every method"}, "[001]": {"range_across_methods_as_percent_of_their_mean": 15, "it_is": "below the bulk's in every method"}}, "inside_the_film": {"about": "In r²SCAN. The shares of the conductance along [1-10] weigh each state by its projections on the atoms' spheres, which favour d orbitals.", "layers": 5, "spacings_of_the_top_layers_in_the_bulk_and_here_A": [[1.345, 1.581], [1.345, 1.402], [1.345, 1.374]], "the_cover": {"atoms_per_nm2": 9.8, "height_over_the_conductor's_highest_atom_A": -0.12, "bonds_within_1.25_times_its_shortest_A": {"Rh": [1.91, 1.91, 1.99, 1.99]}, "percent_of_the_conductance": 1.8}, "percent_of_the_conductance_by_layer_from_the_top": [["Rh", 15.1], ["Rh", 15.7], ["Rh", 23.0], ["Rh", 22.3], ["Rh", 22.1]]}, "structure_in_r²SCAN": {"repeat_A": [[2.6902, 0.0, 0.0], [0.0, 3.8045, 0.0]], "currents'_directions": {"[1-10]": [1.0, 0.0, 0.0], "[001]": [0.0, 1.0, 0.0]}, "atoms_A": [["Rh", 0.08, 0.003, 7.62], ["Rh", 1.425, 1.905, 8.797], ["Rh", 0.08, 0.003, 10.17], ["Rh", 1.425, 1.905, 11.572], ["Rh", 0.08, 0.003, 13.153], ["N", 0.08, 1.905, 13.038]], "their_moments_muB": [0.61, 0.4, 0.18, 0.04, -0.02, 0.0]}, "notes_on_the_results": {"doubts": ["It has moments in r²SCAN, unlike the bulk in these runs. r²SCAN tends to overestimate a metal's moments, so they may be too large or spurious.", "The methods differ by over half on the largest moment, which is part of their spread."]}, "run_times": ["r²SCAN relaxation of a bulk crystal, in VASP, 2 runs (1 atoms): 15 to 30 s each on 16 vCPUs (AMD EPYC).", "r²SCAN bands of a bulk crystal, in VASP (1 atoms): 231 s on 16 vCPUs (Intel Xeon).", "PBEsol relaxation of a bulk crystal, in VASP, 2 runs (1 atoms): 5 to 12 s each on 16 vCPUs (AMD EPYC).", "PBEsol bands of a bulk crystal, in VASP (1 atoms): 99 s on 16 vCPUs (AMD EPYC).", "RPBE relaxation of a bulk crystal, in VASP, 2 runs (1 atoms): 14 to 16 s each on 16 vCPUs (AMD EPYC).", "RPBE bands of a bulk crystal, in VASP (1 atoms): 103 s on 16 vCPUs (AMD EPYC).", "PBEsol relaxation of a film, in VASP, 10 runs (5 to 6 atoms): 30 to 886 s each on 16 vCPUs (AMD EPYC, Intel Xeon).", "r²SCAN relaxation of a film, in VASP, 6 runs (5 to 6 atoms): 328 to 1,053 s each on 16 vCPUs (AMD EPYC, Intel Xeon).", "r²SCAN single point of a film, in VASP, 9 runs (5 to 6 atoms): 353 to 922 s each on 16 vCPUs (AMD EPYC).", "r²SCAN bands of a film, in VASP, 2 runs (5 to 6 atoms): 6,009 to 8,796 s each on 16 vCPUs (AMD EPYC, Intel Xeon).", "r²SCAN single point of a bulk crystal, in VASP (1 atoms): 80 s on 16 vCPUs (AMD EPYC).", "PBEsol bands of a film, in VASP, 2 runs (5 to 6 atoms): 3,235 to 3,909 s each on 16 vCPUs (AMD EPYC).", "PBEsol single point of a film, in VASP, 3 runs (5 to 6 atoms): 200 to 226 s each on 16 vCPUs (AMD EPYC, Intel Xeon).", "PBEsol single point of a bulk crystal, in VASP (1 atoms): 42 s on 16 vCPUs (Intel Xeon).", "RPBE bands of a film, in VASP, 2 runs (5 to 6 atoms): 2,378 to 2,847 s each on 16 vCPUs (Intel Xeon).", "RPBE single point of a film, in VASP, 3 runs (5 to 6 atoms): 208 to 276 s each on 16 vCPUs (AMD EPYC, Intel Xeon).", "RPBE single point of a bulk crystal, in VASP (1 atoms): 30 s on 16 vCPUs (AMD EPYC).", "r²SCAN relaxation of a molecule, in VASP, 2 runs (2 atoms): 21 to 35 s each on 16 vCPUs (AMD EPYC).", "r²SCAN single point of a molecule, in VASP (2 atoms): 20 s on 16 vCPUs (AMD EPYC).", "PBEsol relaxation of a molecule, in VASP, 2 runs (2 atoms): 8 to 25 s each on 16 vCPUs (AMD EPYC, Intel Xeon).", "PBEsol single point of a molecule, in VASP (2 atoms): 11 s on 16 vCPUs (AMD EPYC).", "RPBE relaxation of a molecule, in VASP, 2 runs (2 atoms): 7 to 18 s each on 16 vCPUs (AMD EPYC, Intel Xeon).", "RPBE single point of a molecule, in VASP (2 atoms): 19 s on 16 vCPUs (AMD EPYC)."]}